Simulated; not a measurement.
{"formula": "NaI", "space_group": "Fm-3m", "property": "the elastic constants, and the bulk, shear and Young's moduli", "method": {"name": "small strains, starting from the crystal as relaxed in rVV10", "program": "VASP 6.6.1", "run_in": "rVV10", "as_run": ["VASP strained the relaxed crystal, in rVV10."], "in_general": "The cell is strained slightly along each independent direction, its atoms are relaxed, and the elastic constants are read from the stresses, in the ground state's own method and magnetic order. The moduli are Hill's means for a dense polycrystal at 0 K. They say how a perfect crystal gives at first, and nothing of when it yields or breaks. Our DFT code, VASP or ABINIT gives the forces and stresses, and our own scripts fit the constants to them. Outside our DFT code they also relax the atoms, and they correct VASP's stress for its cutoff."}, "notes": ["VASP strained the relaxed crystal, in rVV10."], "values": {"bulk_modulus_in_GPa": 19, "shear_modulus_in_GPa": 10, "Young's_modulus_in_GPa": 25}, "structure": {"cell": {"a": 6.447}, "sites": [["Na", "4a", 0, 0, 0], ["I", "4b", 0.5, 0.5, 0.5]], "relaxed_in": "rVV10", "starting_structure": "a measured one from the Crystallography Open Database"}, "notes_on_the_results": {"notes": ["Elastic constants in GPa (atoms relaxed under strains of about 1%): C₁₁ = 38.2, C₁₂ = 8.7, C₄₄ = 7.4.", "A polycrystal, by Hill's mean: bulk modulus 18.5 GPa, shear modulus 9.8 GPa, Young's modulus 24.9 GPa, Poisson's ratio 0.28."]}, "run_times": {"this_calculation": ["The learned potential PET-OMat, finite-difference Hessian to precondition DFT's relaxation, 2 runs (2 atoms): 1 s each on 4 vCPUs (AMD EPYC).", "VASP, rVV10 relaxation in a fixed cell for the elastic constants, 2 runs (2 atoms, 7×7×7 k-mesh, 1 step): 19 to 21 s each on 16 vCPUs (AMD EPYC).", "Together these used 11 vCPU-minutes."]}}